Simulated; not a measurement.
{"formula": "CaRu3O12", "space_group": "R3c", "property": "lattice thermal conductivity", "of": {"temperature_K": 300}, "method": {"name": "the phonons' Boltzmann equation by relaxation times, with three-phonon and isotope scattering but none by electrons or spins, and wave-like tunnelling between branches, on forces from r²SCAN", "program": "The DFT code and phono3py 4.13, with our own scripts for the force constants", "known_error": "In our tests near 300 K, some in PBEsol, crystals that were too anharmonic for this method or had imaginary modes came out at 0.3 to 4 times the measured value."}, "notes": ["The crystal is taken as perfectly ordered, and any mixing of its elements on one kind of site, as in a solid solution, would usually lower the conductivity, and greatly if their masses differ widely.", "An element's sites are numbered in the order in which the structure lists them.", "The supercells' electrons are smeared by 0.2 eV, which weakens any anomaly that comes from the Fermi surface.", "Wavevectors q are in the reciprocal axes of the conventional cell.", "The remaining notes are on the crystal's structure and ground state.", "Without a U, r²SCAN can turn an insulating oxide or halide with moments into a metal.", "r²SCAN can give a metal moments that are too large, or that the real one lacks, and can choose the wrong order."], "caution": "Some of these results are doubtful; see the notes after them.", "structure": {"cell": {"a": 9.501, "c": 22.873}, "sites": [["Ca", "6a", 0, 0, 0], ["Ru", "18b", 0.0457, 0.3056, 0.3717], ["O", "18b", 0.0398, 0.2067, 0.4357], ["O", "18b", 0.1322, 0.4279, 0.7101], ["O", "18b", 0.161, 0.4873, 0.9824], ["O", "18b", 0.2073, 0.1084, 0.6907]], "relaxed_in": "r²SCAN", "starting_structure": "a calculated one from the Alexandria database"}, "values": {"conductivity_W_per_m_K": null}, "ground_state": {"method": "r²SCAN", "program": "dft", "energy_above_hull_meV_per_atom": 134, "magnetic_order": "ferromagnetic"}, "notes_on_the_results": {"notes": ["The conductivity isn't settled, since the fitted force constants give imaginary phonons, among them one of 31i cm⁻¹ at q = (1/3, 1/3, 0) (in the Brillouin zone of R3c), with 60% of its kinetic energy on O (26% on O3 and 17% on O1) and 37% on Ru, so the crystal may be unstable at 0 K in this method, though the error from the fit or the k-points can be as large in a soft mode.", "With the imaginary modes simply left out, phono3py gives 0.67 W/(m K) at 300 K, as a mean over directions, with principal values from 0.67 to 0.68. That is by relaxation times and tunnelling, and without four-phonon scattering. It may be far off, and counts as no value. In our test in DFT, five real crystals with modes of up to 110i cm⁻¹ came out at 0.3 to 1.9 times their measured conductivities.", "The forces are those of the ferromagnetic state that was calculated, at 0 K. Heat that the spins carry is left out, and so is their scattering of phonons. That scattering would lower the lattice's part, above all where the spins are disordered. In r²SCAN the crystal has no gap, or one of under 0.1 eV. Heat that electrons carry, which is most of a good metal's, is left out, and so is their scattering of phonons. In our test, InAs, InSb and black phosphorus, whose calculated gaps are under 0.1 eV, came within 13% of their measured conductivities. Cu, TiC and θ-TaN came within 15% of the lattice's part in published calculations that have that scattering, but W was 4 times as high. Al was about 2 to 3.5 times as high as published even without it. TiN, HfN, TaC and NbC, which were checked for their high values, were 4 to 9 times as high as published lattice parts.", "Its harmonic spectrum, by frozen waves, leaves it unsettled whether any mode is imaginary. The lowest came out at 27i cm⁻¹ at q = (1/3, 1/3, 0).", "The remaining notes are on the crystal's structure and ground state.", "The ground state's Fermi level lies about 0.3 eV above a gap of about 2.4 eV, with 4 electrons between them for every 32 atoms."]}, "run_times": {"this_property": ["Drawing of randomly displaced supercells: 3 s on 4 vCPUs (AMD EPYC).", "r²SCAN single point, 24 runs (spin-polarised): from 1.9 min (96 atoms, 12 k-points) to 6.0 min (96 atoms, 32 k-points) on 16 vCPUs, summing to 78 min.", "r²SCAN single point, 2 runs (160 atoms, 24 k-points, spin-polarised): 6.3 to 6.7 min each on 32 vCPUs (AMD EPYC).", "r²SCAN single point, 26 runs (spin-polarised): from 2.1 min (96 atoms, 12 k-points) to 6.1 min (160 atoms, 12 k-points) on 16 vCPUs (AMD EPYC), summing to 1.8 h.", "phono3py, harmonic phonons, after a fit of force constants to given forces (32 atoms, 225 q-points): 2.9 min on 16 vCPUs (AMD EPYC).", "phono3py, phonon Boltzmann transport by relaxation times with three-phonon scattering, after a fit of force constants to given forces (32 atoms, 225 q-points): 4.6 min on 16 vCPUs (AMD EPYC).", "Together these used 58 vCPU-hours."]}}